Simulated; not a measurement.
{"formula": "Ag6PdF8", "space_group": "P-31m", "property": "orbital make-up of the electronic states", "method": {"name": "r²SCAN, with Löwdin's projections of the states", "program": "our DFT code", "known_error": "In our tests on 61 crystals, our DFT code and VASP agreed within 0.05 eV on a centre and 1 point on a share nine times in ten, but another choice of orbitals often changes a share by 10 to 60% of itself, and typically moves a centre by 0.1 eV, or by 0.3 for an early metal's d and 0.7 for a metal's p."}, "notes": ["Our DFT code projects the states on free atoms' orbitals, made orthogonal by Löwdin's method, and our own script averages over energy, so counts and shares are approximate.", "A shell's centre is the mean energy of the middle 80% of its filled states, over all its element's atoms, and its marks are the means around their 10% and 90% points. Its count includes its share of the bonds, so a formally empty shell has one too.", "What a shell has below the lowest energy that is counted, as in the 2s bands of N, O and F, is left out, so its count can be short.", "Energies are from the valence-band top, and states are counted down to −12 eV. A shell may have gaps between its marks, so its centre is a mean and needn't be a level. Weight in a distant band can pull a mark far out, and the centre too.", "The shares of the highest filled and the lowest empty state are means over any states that are degenerate with them. Those within 0.3 eV can differ, since a flatter band nearby can outweigh that state.", "The remaining notes are on the crystal's structure and ground state.", "r²SCAN can choose the wrong magnetic order, or give one to a crystal that really has none."], "caution": "Some of these results are doubtful; see the notes after them.", "structure": {"cell": {"a": 7.155, "c": 4.918}, "sites": [["Ag", "6k", 0.3949, 0, 0.2622], ["Pd", "1a", 0, 0, 0], ["F", "2d", "1/3", "2/3", 0.5], ["F", "6k", 0.2629, 0, 0.7752]], "relaxed_in": "r²SCAN", "starting_structure": "a calculated one from the Alexandria database"}, "values": {"filled_shells": {"Ag 4d": {"electrons_per_atom": 9.9, "centre_eV": -1.25, "lower_mark_eV": -3.2, "upper_mark_eV": -0.4}, "Pd 4d": {"electrons_per_atom": 8.4, "centre_eV": -1.96, "lower_mark_eV": -5.3, "upper_mark_eV": -0.3}, "F 2p": {"electrons_per_atom": 5.7, "centre_eV": -3.73, "lower_mark_eV": -5.1, "upper_mark_eV": -0.8}}, "shares_within_0.3_eV_of_the_valence_band_top_percent": {"Ag 4d": 53, "F 2p": 32, "Pd 4d": 14, "the rest": 1}, "shares_within_0.3_eV_of_the_conduction_band_bottom_percent": {"F 2p": 4, "Ag 4d": 4, "the rest": 92}, "shares_of_the_highest_filled_state_percent": {"F 2p": 38, "Pd 4d": 31, "Ag 4d": 30, "the rest": 2}, "shares_of_the_lowest_empty_state_percent": {"Ag 4d": 4, "F 2p": 1, "the rest": 94}}, "ground_state": {"method": "r²SCAN", "program": "our DFT code", "energy_above_hull_meV_per_atom": 52, "magnetic_order": "antiferromagnetic"}, "notes_on_the_results": {"notes": ["The rest of the states lies in shells that aren't named, such as most elements' outer s, or in no orbital, as between the atoms. At the conduction-band bottom it is so large that the named shells are a poor description. Most metals' empty p shells aren't projected on, so their neighbours' counts and shares take in part of that weight.", "The remaining notes are on the crystal's structure and ground state.", "The crystal's relaxation began in space group P-3 with 15 atoms in the primitive cell, and ended within 0.03 Å of the higher symmetry of space group P-31m.", "Without a U, the gap in r²SCAN of a compound with moments on an open d shell can be several times too narrow."]}, "run_times": {"this_property": ["Our DFT code, r²SCAN single point with density of states (30 atoms, 75 k-points, 486-point k-mesh for the density of states, spin-polarised): 72 s on 16 vCPUs (AMD EPYC)."]}}